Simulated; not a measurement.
{"step": "IrF6* → IrF5* + F*", "covered_by": "Si*, 4 in the cell, or 3.7 a nm²", "face": "Ir(211)", "about": "Part of a network of reactions for the thermal atomic layer deposition of Ir on itself. The slab was cut from the crystal at rev-vdW-DF2's lattice (a = 3.859 Å), and is 8.5 Å thick, with its lowest 50% of atoms held. It has (111) terraces three atoms wide, between (100) steps. In rev-vdW-DF2's tests of this slab with Cl, CO and an adatom, a finer k-mesh than the energies' moved an energy of adsorption by up to 0.008 eV (0.4%), a wider cell (where the site was the same) by 0.009 eV (0.5%), and more held layers by 0.02 eV (1.2%), where the percentages are of those energies' mean size.", "method": "Plane-wave PAW DFT in our DFT code. rev-vdW-DF2 made the structures and vibrations, from starts that learned potentials proposed, and r²SCAN+rVV10, optB88-vdW and RPBE are single points on those structures. optB88-vdW is close kin to rev-vdW-DF2, so their agreement shows little. RPBE has no dispersion, so it binds large fragments too weakly, to the slab and to each other. A star marks what is adsorbed. Energies are electronic, with no zero-point energy unless they say so. PET-MAD ran with D3 dispersion. The slab is Ir72, with its lowest 36 atoms held, in a cell of 1.09 nm² by 25 Å, with a dipole correction. Its k-mesh is 2×2 shifted for structures and 3×3 shifted for energies, which are extrapolated from a Gaussian smearing of 0.2 eV. Each energy had a search for lower electronic states. rev-vdW-DF2's also tested for a magnet, and the other methods have spin only where it found one. In a bond or a structure the slab's atoms are marked (s) and the layer's (l), and z is from the slab's highest atom under the layer alone. Atoms count as bonded within 1.22 times the sum of their covalent radii plus 0.1 Å, and hollows of different stacking aren't told apart. Wavenumbers are with the slab held still, so by the reduced mass the stretch of a bond to one of its atoms is too low, by up to about half where that atom is much the lighter. The layer is held still too, so the stretch of a heavy atom's bond to one of its light atoms can be several times too low. The layer serves as the surface. Its atoms stay near their places in the lowest arrangement found in which all touch the slab, and none of the slab's moves by over about 1.8 Å. Each energy is taken against that layer alone. Whatever the equation names is added to the whole layer. Whether such a layer would form, or last at a process's temperature, isn't tested here. Each reactant and product is at its lowest found, in a cell of its own with the whole layer.", "the_layer_alone_in_rev-vdW-DF2": {"copies_by_their_bonds": {"Si to 5 Ir": 4}, "contacts_of_bonding_length_between_copies": {"Si–Si": 2}}, "search": "The learned potential PET-MAD began 18 scans and 40 guesses with the bonds half made, and refined the lowest. DFT tried 2 of its lowest paths, and a lower one may exist. Moves between sites are taken to be faster than the step.", "known_errors": ["Against 15 barriers of small molecules on Ru, Rh, Ir and NiAl, derived from measurements (three are those of functionals that match molecular beams, one of them RPBE), the mean absolute error was 0.41 eV (46% of the mean size) in rev-vdW-DF2, 0.50 (55%) in r²SCAN+rVV10, 0.35 (39%) in optB88-vdW and 0.16 (18%) in RPBE. On average rev-vdW-DF2 put the 7 from the gas 0.56 eV (77%) too low, the 5 splittings on the surface 0.29 eV (31%) too low and the 3 recombinations 0.28 eV (22%) too high. In rev-vdW-DF2, 29 differences between them of over 0.2 eV (0.87 on average) were 58% off, and 86% had the right sign. So rev-vdW-DF2 missed our pass mark (0.2 eV and 25%, with differences under 50% off and 85% right in sign). RPBE met it. Trends between faces are barely tested. No measured case had a halogen, a precursor or a large ligand, or was on Mo or a silicide.", "In all 26 whole reactions that were checked against tabulated enthalpies (of metal halides, carbonyls and RuO₄), all four methods put the way from the gaseous precursor to the film too far uphill, by a mean 1.6 to 1.9 eV a molecule (47% to 57% of the mean size). Their spread doesn't show this error, and how it's shared among the steps is unknown.", "That check is of clean faces. Among spectators only two values were checked, water's binding among O on Ru and CO's barrier to burning among O on Rh (with 0.44 of a layer, against the measured 0.5), and the mean absolute error was 0.18 eV (20% of the mean size) in rev-vdW-DF2, 0.33 (37%) in r²SCAN+rVV10, 0.18 (21%) in optB88-vdW and 0.27 (30%) in RPBE. These are too few for a pass.", "A lower arrangement may exist. A fragment that is no step's reactant has seldom had such a start.", "Of 161 random states and tops on covered faces, a search twice as long from another seed found one lower by over 0.1 eV for 29 (18%), by 1.12 eV at most, and only a higher one for 25. It found one for 1 of the 2 that had none.", "In 14 random cases with no spin in the narrower cells, VASP's r²SCAN+rVV10 gave the saddles' heights over their two ends within 0.008 eV of this program's on average (1.0% of their mean size), and 0.04 eV at worst."], "outcome": "The top is a saddle that was converged on DFT's forces, with a negative curvature along its mode. DFT relaxations from its two sides gave the structures before and after it. Those could stop at 0.05 eV/Å, so either may be a shelf and no true minimum.", "top_above_the_reactants_eV": {"covered": {"rev-vdW-DF2": 0.0, "r²SCAN+rVV10": 0.02, "optB88-vdW": 0.0, "RPBE": -0.05, "range": "0.07 eV, of values near zero (0.02 eV without RPBE)"}}, "top_above_the_free_molecule_eV": {"covered": {"rev-vdW-DF2": -4.0, "r²SCAN+rVV10": -4.75, "optB88-vdW": -4.23, "RPBE": -2.83, "range": "1.92 eV, 49% of their mean size (0.75 eV without RPBE)", "signs": "agree"}, "clean": {"rev-vdW-DF2": -2.92, "r²SCAN+rVV10": -3.5, "optB88-vdW": -3.08, "RPBE": -1.72}}, "rise_of_the_top_from_the_clean_face_eV": {"rev-vdW-DF2": -1.08, "r²SCAN+rVV10": -1.24, "optB88-vdW": -1.15, "RPBE": -1.1, "range": "0.16 eV, 14% of their mean size (0.16 eV without RPBE)", "signs": "agree"}, "rates": {"about": "By transition-state theory, at kT/h over the highest in free energy of the top and the two sides, with no tunnelling, diffusion or count of equivalent paths. Where two fragments meet, a constant is per site, and is to be multiplied by both coverages. The adsorbate's atoms vibrate harmonically on a rigid slab, with imaginary modes and those under 50 cm⁻¹ raised to that, which understates the entropy of what is loosely bound. They leave out the layer's own vibrations and the entropy of its arrangements. The products apart have no energy here, so no rise to them is counted.", "°C": [200, 300, 400], "forward": {"rev-vdW-DF2_zero_point_change_to_the_top_eV": -0.01, "rev-vdW-DF2_prefactor_over_the_top_at_300_°C_per_s": "3.0e+12", "log10_rate_constant_per_s": {"rev-vdW-DF2": [12.5, 12.5, 12.5], "r²SCAN+rVV10": [12.3, 12.4, 12.4], "optB88-vdW": [12.6, 12.6, 12.6], "RPBE": [13.0, 13.0, 13.0], "range": [0.7, 0.6, 0.6], "range_without_RPBE": [0.3, 0.2, 0.2]}}, "from_the_gas": {"about": "Of an ideal gas that is trapped at every collision, and then either leaves or takes this step, on 15 sites a nm².", "collisions_per_site_and_s_at_10_Pa": [4600.0, 4200.0, 3900.0], "log10_chance_per_collision": {"rev-vdW-DF2": [0.0, 0.0, 0.0], "r²SCAN+rVV10": [0.0, 0.0, 0.0], "optB88-vdW": [0.0, 0.0, 0.0], "RPBE": [0.0, 0.0, 0.0], "range": [0.0, 0.0, 0.0], "range_without_RPBE": [0.0, 0.0, 0.0]}}}, "in_rev-vdW-DF2": {"apart": {"IrF6*": "F to 1 Si (×2); F to 1 Ir"}, "along_the_path": {"before": {"eV_against_the_top_on_the_structures_mesh": -0.01, "parting_Ir1–F2_Å": 2.29, "bonded": "F to 1 Si (×2); F to 1 Ir"}, "top": {"eV_against_the_top_on_the_structures_mesh": 0.0, "parting_Ir1–F2_Å": 2.44, "bonded": "F to 1 Si (×2); F to 1 Ir"}, "after": {"eV_against_the_top_on_the_structures_mesh": -3.4, "parting_Ir1–F2_Å": 4.31, "bonded": "Ir to 1 Ir; F to 1 Si (×3); F to 1 Ir"}}, "at_the_top": {"bonds_to_the_slab_Å": {"F2–Si(l)": [1.64], "F3–Si(l)": [1.63], "F5–Ir(s)": [2.07]}, "own_bonds_Å": {"Ir1–F4": 1.9, "Ir1–F5": 2.07, "Ir1–F6": 1.87, "Ir1–F7": 1.87}, "bader_charge_e": -2.12, "bader_charges_e": {"Ir1": 1.68, "F2": -0.85, "F3": -0.84, "F4": -0.53, "F5": -0.6, "F6": -0.49, "F7": -0.49}, "work_function_eV": {"the_layer_alone": 5.35, "with_it": 6.7}, "wavenumbers_cm-1": "48i 28 52 71 91 106 124 152 184 191 198 227 232 253 312 449 575 580 601 617 637", "structure_Å": "Ir1 0.00 0.00 2.77; F2 -2.27 -0.04 1.86; F3 0.32 -2.23 1.87; F4 -1.05 -1.23 3.77; F5 1.22 1.47 1.95; F6 1.68 -0.51 3.43; F7 -0.78 1.56 3.45; Si(l) -2.72 -0.88 0.53; Si(l) -0.43 -2.77 0.53; Ir(s) 1.46 2.04 -0.03"}}, "notes": ["IrF6* is taken as it lands from the gas, with no full bond from its Ir to the slab. A form with one may be much lower, and may be the one in which it lands on another face.", "Past the top further bonds part, to give IrF4* + 2 F*, so the path doesn't end at the equation's products.", "The two faces' tops are bound in unlike ways, so their difference includes a change of path.", "Where a top lies below the reactants or the products, the barrier is only the rise to the higher of those."], "doubts": ["Some of these results are doubtful; see the notes after them."], "notes_on_the_results": {"doubts": ["On PET-MAD 27 of 112 starts of IrF6* broke up, so it may split as it lands. Its state is only the lowest that stayed whole."]}, "run_times": ["a search for a fragment's layers with the learned potential PET-MAD (98 atoms): 3,565 s on 16 vCPUs (AMD EPYC).", "anneals by molecular dynamics, and relaxations with a learned potential, and not DFT (76 atoms): 135 s on one shared H100.", "relaxations with a learned potential, and not DFT (76 atoms): 1 s on one shared H100.", "rev-vdW-DF2 relaxation of a slab in our DFT code, 5 runs (76 atoms): 76 to 123 s each on 16 vCPUs (AMD EPYC, Intel Xeon).", "rev-vdW-DF2 single point on a slab in our DFT code, with a search for lower electronic states, 3 runs (76 to 83 atoms): 57 to 779 s each on 16 vCPUs (AMD EPYC, Intel Xeon).", "a search for a fragment's poses with the learned potential PET-MAD (83 atoms): 2,106 s on 16 vCPUs (Intel Xeon).", "a search for a step's saddles with the learned potential PET-MAD (83 atoms): 1,416 s on 16 vCPUs (Intel Xeon).", "rev-vdW-DF2 search for a saddle and its ends in our DFT code, with the learned potential PET-MAD choosing the steps (83 atoms): 2,320 s on 16 vCPUs (Intel Xeon).", "r²SCAN+rVV10 single point on a slab in our DFT code, with a search for lower electronic states, 2 runs (76 to 83 atoms): 185 to 646 s each on 16 vCPUs (AMD EPYC, Intel Xeon).", "optB88-vdW single point on a slab in our DFT code, with a search for lower electronic states, 2 runs (76 to 83 atoms): 46 to 105 s each on 16 vCPUs (AMD EPYC, Intel Xeon).", "RPBE single point on a slab in our DFT code, with a search for lower electronic states, 2 runs (76 to 83 atoms): 56 to 105 s each on 16 vCPUs (AMD EPYC, Intel Xeon).", "rev-vdW-DF2 force constants of an adsorbate by finite differences in our DFT code, 2 runs (83 atoms): 538 to 633 s each on 16 vCPUs (AMD EPYC, Intel Xeon)."]}